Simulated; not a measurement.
{"formula": "Sr2WO5", "space_group": "Pnma", "property": "Seebeck coefficient against doping and temperature", "of": {"carriers": "holes"}, "method": {"name": "Boltzmann equation at a constant relaxation time, on r²SCAN's bands with spin–orbit coupling", "program": "The DFT code and BoltzTraP2 26.3.1", "known_error": "In our only tests with gaps over 1 eV in r²SCAN, on three oxides and TiCoSb, whose gaps reach 2.2 eV, it fell short of all 14 measured coefficients, typically by a third. Our checks add no k-points between the lines that a note describes, so a value can occasionally be off by several times what they show, above all where many bands cross near an edge, as in a supercell."}, "notes": ["Each mass is that of one parabolic band with as many holes and the same conductivity or Seebeck coefficient.", "The values without an axis are for grains of all orientations side by side.", "While one sign of carrier conducts, the coefficient depends on how the relaxation time changes with energy, and not on its length. The second set of values has scattering in proportion to the density of states, which in doped crystals missed measurements by more, nearly always falling short, and sometimes had the wrong sign.", "Doping only moves the Fermi level in the static crystal's bands, which is crude at 10²¹ per cm³. Phonon drag and polarons are left out, and whether the crystal can be so doped or so heated isn't calculated.", "The remaining notes are on the crystal's structure and ground state.", "A real form can lie above another if it is made at high pressure or temperature. DFT can also misrank two forms, as r²SCAN puts rutile above anatase, and hcp Co above bcc.", "In a wide-gap oxide of Ti, V, Nb, Ta, Mo or W, the gap in r²SCAN is typically 0 to 15% below the measured edge of absorption, by our tests."], "caution": "Some of these results are doubtful; see the notes after them.", "structure": {"cell": {"a": 7.21, "b": 5.548, "c": 10.946}, "sites": [["Sr", "4c", 0.021, 0.25, 0.2166], ["Sr", "4c", 0.3173, 0.25, 0.9149], ["W", "4c", 0.3124, 0.25, 0.5644], ["O", "4a", 0, 0, 0], ["O", "4c", 0.227, 0.25, 0.3955], ["O", "4c", 0.4594, 0.25, 0.7042], ["O", "8d", 0.1605, 0.002, 0.61]], "relaxed_in": "r²SCAN", "starting_structure": "a calculated one from the Materials Project"}, "values": {"net_doping_per_cm3": [1e+18, 1e+19, 1e+20, 1e+21], "seebeck_coefficient_microvolt_per_K": {"300 K": [709, 511, 316, 144], "600 K": [806, 608, 410, 216], "900 K": [850, 652, 454, 257]}, "seebeck_coefficient_with_scattering_by_density_of_states_microvolt_per_K": {"300 K": [638, 440, 243, 59], "600 K": [749, 551, 353, 164], "900 K": [830, 632, 435, 246]}, "seebeck_coefficient_by_axis_microvolt_per_K": {"a": {"300 K": [712, 514, 319, 145], "600 K": [798, 600, 402, 206], "900 K": [828, 630, 431, 232]}, "b": {"300 K": [698, 499, 304, 132], "600 K": [806, 607, 410, 219], "900 K": [864, 666, 468, 273]}, "c": {"300 K": [751, 553, 359, 184], "600 K": [823, 625, 426, 229], "900 K": [846, 648, 449, 250]}}, "conductivity_over_relaxation_time_1e18_per_ohm_m_s": {"300 K": [0.0067, 0.067, 0.65, 4.9], "600 K": [0.0032, 0.032, 0.31, 2.8], "900 K": [0.0021, 0.021, 0.21, 2.0]}, "conductivity_over_relaxation_time_by_axis_1e18_per_ohm_m_s": {"a": {"300 K": [0.0066, 0.066, 0.64, 4.9], "600 K": [0.0031, 0.031, 0.3, 2.7], "900 K": [0.002, 0.02, 0.19, 1.8]}, "b": {"300 K": [0.011, 0.11, 1.1, 7.5], "600 K": [0.0049, 0.049, 0.48, 4.3], "900 K": [0.0034, 0.034, 0.34, 3.2]}, "c": {"300 K": [0.0024, 0.024, 0.24, 2.2], "600 K": [0.0015, 0.015, 0.15, 1.4], "900 K": [0.001, 0.01, 0.1, 0.96]}}, "fermi_level_below_the_valence_band_top_eV": {"300 K": [-0.15, -0.1, -0.03, 0.04], "600 K": [-0.39, -0.27, -0.15, -0.02], "900 K": [-0.63, -0.46, -0.28, -0.09]}, "conductivity_mass_in_electron_masses": {"300 K": [4.2, 4.2, 4.4, 5.8], "600 K": [8.9, 8.9, 9.0, 10], "900 K": [13, 13, 13, 14]}, "seebeck_mass_in_electron_masses": {"300 K": [5.3, 5.3, 5.4, 5.8], "600 K": [5.6, 5.6, 5.6, 5.5], "900 K": [5.3, 5.3, 5.3, 5.2]}, "highest_power_factor_over_relaxation_time_1e10_W_per_m_K2_s": {"300 K": 10, "600 K": 13, "900 K": 13}, "doping_at_that_power_factor_per_cm3": {"300 K": 7e+20, "600 K": 1e+21, "900 K": 1e+21}, "seebeck_coefficient_at_that_power_factor_microvolt_per_K": {"300 K": 169, "600 K": 216, "900 K": 257}, "gap_of_these_bands_eV": 3.3}, "ground_state": {"method": "r²SCAN", "program": "dft", "energy_above_hull_meV_per_atom": 13, "magnetic_order": "none"}, "notes_on_the_results": {"notes": ["The bands have a gap of 3.30 eV, against a gap of 3.34 eV without spin–orbit coupling.", "Within 0.3 eV of their top, the valence bands have maxima at the zone-boundary point k = (0.5, 0, 0.5) (one valley, shared by 2 bands), at the zone-boundary point k = (0, 0.5, 0.5) (one valley, shared by 2 bands, 0.06 eV lower), at Γ (one valley, 0.08 eV lower), at the zone-boundary point k = (0.5, 0, 0.5) (one valley, shared by 2 bands, 0.09 eV lower) and further off at other points. Here k is in the reciprocal axes of the conventional cell. Valleys with a barrier of under 15 meV between them count as one. Where two bands cross, the interpolation can make the crossing look like a valley.", "The sums count the calculated bands' states within 1.2 eV of the band edges, with BoltzTraP2's limit on the Fermi function's argument (fd._FD_XMAX) set to 60. For the second set, our script finds the mean squared velocity at each energy in bins of 0.005 meV, on up to eight randomly shifted k-meshes.", "BoltzTraP2 interpolated the bands from 307 k-points that symmetry leaves distinct, and misses further points near the edges by about 1 meV. The crystal's lattice planes lie up to 10.9 Å apart, so each k-point near a band edge was put on a line of 12 across the zone, at right angles to those planes. As a check, the sums were repeated with lines of half as many, and with a Fourier series that is smoother from one line to the next, each time with other random shifts. That changes the given tables of Seebeck coefficients and conductivities by 4% or less, with a coefficient's size taken as at least 86 μV/K and at most 500.", "The highest power factor is sought among the dopings of 10¹⁷ to 10²¹ per cm³ that give the coefficient the carriers' own sign, and leave the Fermi level within 0.5 eV of the gap. At 600 and 900 K it is still rising at one of those limits.", "The remaining notes are on the crystal's structure and ground state.", "The crystal lies 13 meV per atom above another structure of this formula, one from our own calculations in space group C2/m."]}, "run_times": {"this_property": ["r²SCAN+SOC single point with band energies, 5 runs (32 atoms, 24 k-points): from 36 s (bands at 26 k-points) to 2.9 min (bands at 81 k-points) on 16 vCPUs, summing to 8.0 min.", "BoltzTraP2, band interpolation and Boltzmann transport, 3 runs (32 atoms, 30 bands): from 23 s (203 irreducible k-points) to 28 s (307 irreducible k-points) on 4 vCPUs (AMD EPYC), summing to 77 s.", "BoltzTraP2, band interpolation and search for valleys (32 atoms, 30 bands, 151 irreducible k-points): 3 s on 4 vCPUs (AMD EPYC).", "Together these used 2.2 vCPU-hours."]}}